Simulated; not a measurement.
{"formula": "K2Fe(AsO4)2", "space_group": "P-3", "property": "effective masses", "method": {"name": "r²SCAN+U without spin–orbit coupling or phonons, as the bare bands' conductivity masses, averaged over each edge's carriers at 300 K", "program": "The DFT code and BoltzTraP2 26.3.1"}, "notes": ["A carrier's mass is the harmonic mean over directions.", "The distance to the next band is the least at one k-point, among the states within 0.1 eV of the edge.", "The masses are averaged over magnetic domains.", "The moments are held in their order, which a real crystal may have lost at 300 K. Another order, even of nearly the same energy, can halve or double a heavy mass.", "Values are capped at 50 mₑ. A heavier mass is only rough, and the interpolation's noise can make it far too light.", "These masses can depend strongly on the U, and with the same U two codes differed by a quarter in one of our tests. Real carriers in such a crystal may hop as small polarons, which are left out.", "The remaining notes are on the crystal's structure and ground state.", "In our tests on oxides, the gap in r²SCAN with a U missed measured ones by 0.5 eV on average, and was about as often too wide as too narrow.", "r²SCAN+U can choose the wrong magnetic order, or give one to a crystal that really has none."], "caution": "Some of these results are doubtful; see the notes after them.", "structure": {"cell": {"a": 5.046, "c": 9.201}, "sites": [["K", "2d", "1/3", "2/3", 0.3562], ["Fe", "1a", 0, 0, 0], ["As", "2d", "1/3", "2/3", 0.8245], ["O", "2d", "1/3", "2/3", 0.6431], ["O", "6g", 0.0294, 0.3264, 0.8767]], "relaxed_in": "r²SCAN+U (U = 2.5 eV on Fe)", "starting_structure": "a calculated one, made by putting other elements into a structure from the Materials Project or the Crystallography Open Database and relaxing it with the learned potential PET-OMat"}, "values": {"electron_mass_mₑ": 46, "electron_masses_by_direction_mₑ": {"in the ab plane": 35, "along c": "over 50"}, "electron_density_of_states_mass_mₑ": 19, "effective_density_of_conduction_states_at_300_K_per_cm3": 2.1e+21, "distance_to_the_next_conduction_band_of_its_spin_eV": 1.7, "hole_mass_mₑ": "over 50", "hole_masses_by_direction_mₑ": {"in the ab plane": "over 50", "along c": 34}, "hole_density_of_states_mass_mₑ": 19, "effective_density_of_valence_states_at_300_K_per_cm3": 2.1e+21, "distance_to_the_next_valence_band_of_its_spin_eV": 0.22}, "ground_state": {"method": "r²SCAN+U", "program": "dft", "energy_above_hull_meV_per_atom": 83, "magnetic_order": "antiferromagnetic"}, "notes_on_the_results": {"notes": ["Electrons: 35.1 mₑ in the ab plane and 130 along c, with a harmonic mean of 46.1. Their density-of-states mass, with all bands and valleys, is 19.0 mₑ. At the edge's own wavevector, the next band of its spin lies 1.85 eV higher. Among the states within 0.1 eV of the edge, that vertical distance falls to about 1.70 eV.", "Holes: 89 mₑ in the ab plane and 33.7 along c, with a harmonic mean of 58. Their density-of-states mass, with all bands and valleys, is 18.9 mₑ. At the edge's own wavevector, the next band of its spin lies 0.31 eV lower. Among the states within 0.1 eV of the edge, that vertical distance falls to about 0.22 eV.", "The gap of these bands, 0.62 eV, is well under HSE06's, 1.66, but HSE06 can overstate the gaps of such compounds, so either may be the nearer.", "The magnetic cell is twice as large as the crystal's primitive cell. That folds the bands, so the next band can be the same one, brought from another wavevector.", "The remaining notes are on the crystal's structure and ground state.", "A distortion to a lower symmetry strains the crystal by up to 2.5% and shifts atoms by up to 0.09 Å, which is averaged out in the structure that is given."], "on_the_method": {"known_error": "We have no test on magnets or on bands as narrow as its electrons' and holes', whose masses depend strongly on the functional and the U, and whose real carriers often hop as small polarons."}}, "run_times": {"this_property": ["r²SCAN+U single point with band energies, 5 runs (26 atoms, 112 k-points, spin-polarised): from 30 s (bands at 2 k-points) to 84 s (bands at 74 k-points) on 16 vCPUs, summing to 5.0 min.", "BoltzTraP2, band interpolation and Boltzmann transport (26 atoms, 14 bands, 74 irreducible k-points): 4 s on 4 vCPUs (AMD EPYC).", "Together these used 80 vCPU-minutes."]}}